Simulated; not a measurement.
{"formula": "C", "space_group": "P6_3/mmc", "property": "dilute substitutional solute", "of": {"solute": "N", "on_the_site_of": "C"}, "method": {"name": "r²SCAN+rVV10 supercell, relaxed in a fixed cell and corrected for its strain", "program": "dft", "known_error": "In pure non-magnetic metals, plain r²SCAN missed 22 measured heats of solution by 0.13 eV on average and up to 0.5, 32 changes of volume by 0.6 Å³ and up to 3.8, with transition metals' the worst, and 18 bindings with a vacancy by 0.07 eV and up to 0.2, and all three heats at saturation were 0.3 to 0.7 eV too high."}, "notes": ["One atom of N took the place of one of C in a supercell of 80 atoms that repeats every 9.3 Å, and the atoms were relaxed in the fixed cell. Each of two unlike sites was calculated.", "No site between the atoms was calculated. Each relaxation kept its starting symmetry, so a lower form with less would have been missed. Zero-point motion and the entropy of vibrations are left out.", "An element's sites are numbered in the order in which the structure lists them."], "caution": "Some of these results are doubtful; see the notes after them.", "structure": {"cell": {"a": 2.455, "c": 6.679}, "sites": [["C", "2b", 0, 0, 0.25], ["C", "2c", "1/3", "2/3", 0.25]], "relaxed_in": "r²SCAN+rVV10", "starting_structure": "a measured one from the Crystallography Open Database"}, "values": {"replaces": "C", "site": ["C", "2c", "1/3", "2/3", 0.25], "heat_of_solution_from_its_element_eV": 0.82, "heat_of_solution_at_saturation_eV": 0.82, "change_of_volume_Å3_per_solute_atom": -1.8, "strongest_binding_with_a_neighbouring_vacancy_eV": 3.02}, "ground_state": {"method": "r²SCAN+rVV10", "program": "dft", "energy_above_hull_meV_per_atom": 0, "magnetic_order": "none"}, "notes_on_the_results": {"notes": ["Its heat of solution on C2 is 0.82 eV, counted from N₂ molecules. It would be 0.87 eV on C1. None of the compounds of N that were calculated would form first, so the heat at saturation is the same. The higher that is, the less dissolves.", "Relaxing moves the nearest atoms: 3 C by 0.01 Å inwards on average. By the cell's stress and the host's bulk modulus, each atom of N would shrink the crystal by 1.8 Å³, or 21% of a mean atom's volume. No moment was put on the solute.", "Its binding energy with a vacancy of C1 at 1.42 Å is 3.02 eV, so they attract. There the N moves 0.16 Å away from the empty site. That is counted from the solute and the vacancy in cells of their own, with every cell corrected for its strain.", "Only the neutral solute was calculated. The host's bands only touch or overlap slightly, so the real crystal may have a gap, and a charged solute may then cost less.", "The remaining notes are on the crystal's structure and ground state.", "The ground state's bands, in r²SCAN+rVV10, touch or overlap only slightly, and that functional can close a real gap."]}, "run_times": {"this_property": ["Choice of a supercell: 2 s on 16 vCPUs (Intel Xeon).", "r²SCAN+rVV10 single point, 7 runs: from 12 s (4 atoms, 4,800 k-points) to 3.3 min (80 atoms, 240 k-points) on 16 vCPUs (AMD EPYC), summing to 12 min.", "r²SCAN+rVV10 relaxation in a fixed cell, 8 runs (3×3×3 k-mesh): from 31 s (80 atoms, 5 steps) to 1.8 min (79 atoms, 17 steps) on 16 vCPUs (AMD EPYC), summing to 7.2 min.", "Together these used 5.1 vCPU-hours.", "Its runs, timed or not, include those on the perfect crystal, but not any shared ones behind its elements' energies and its competing phases."]}}